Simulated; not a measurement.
{"formula": "PtIn2", "space_group": "C2/m", "property": "Bader charges", "method": {"name": "r²SCAN, with Bader's analysis of the density", "program": "our DFT code", "known_error": "In our tests on over 100 crystals, our DFT code's and VASP's mean charges of an element differed by 0.01 e in the median, and by about 0.3 e at most, in perchlorates, where our DFT code's match a calculation with all the electrons."}, "notes": ["Sites are numbered by element in the order of the structure's list, and are given only where an element's atoms differ by 0.05 e or more.", "A Bader charge is not an oxidation state: in a salt it's usually smaller, and in an alloy it also counts how the atoms share the space.", "Our own script averages the atoms' charges, and gives any maximum of the density on a bond between two like atoms of a non-metal or metalloid to those atoms.", "Electrons between the atoms, as in an electride, count as an atom's unless the density has a maximum there.", "The values leave out spin–orbit coupling."], "values": {"mean_charges_e": {"Pt": -1.17, "In": 0.59}, "charges_of_unlike_sites_e": {"In1": 0.47, "In2": 0.7}, "mean_basin_volumes_Å3": {"Pt": 23.3, "In": 19.7}}, "structure": {"cell": {"a": 9.71, "b": 3.82, "c": 7.64, "beta": 117.76}, "sites": [["Pt", "4i", 0.1443, 0, 0.182], ["In", "4i", 0.1619, 0, 0.5677], ["In", "4i", 0.4067, 0, 0.1216]], "relaxed_in": "r²SCAN", "starting_structure": "a calculated one from the Alexandria database"}, "ground_state": {"method": "r²SCAN", "program": "our DFT code", "energy_above_hull_meV_per_atom": 105, "magnetic_order": "none"}, "notes_on_the_results": {"notes": ["The remaining notes are on the crystal's structure and ground state.", "The crystal lies 105 meV per atom above another structure of this formula, a measured one (COD 9009697) in space group Fm-3m."]}, "run_times": {"this_property": ["Our DFT code, r²SCAN single point with Bader charges (6 atoms, 800 k-points): 44 s on 4 vCPUs (Intel Xeon)."]}}